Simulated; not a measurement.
{"formula": "C16H16CaO5S", "space_group": "Cmc2_1", "property": "Bader charges", "method": {"name": "r²SCAN+rVV10, with Bader's analysis of the density", "program": "our DFT code", "known_error": "In our tests on over 100 crystals, our DFT code's and VASP's mean charges of an element differed by 0.01 e in the median, and by about 0.3 e at most, in perchlorates, where our DFT code's match a calculation with all the electrons."}, "notes": ["Sites are numbered by element in the order of the structure's list, and are given only where an element's atoms differ by 0.05 e or more.", "A Bader charge is not an oxidation state: in a salt it's usually smaller, and in an alloy it also counts how the atoms share the space.", "Our own script averages the atoms' charges, and gives any maximum of the density on a bond between two like atoms of a non-metal or metalloid to those atoms.", "The remaining notes are on the crystal's structure and ground state.", "The gap in r²SCAN+rVV10 is typically 20 to 30% too narrow, by our tests."], "values": {"mean_charges_e": {"Ca": 1.67, "H": 0.08, "C": 0.15, "O": -1.32, "S": 1.26}, "charges_of_unlike_sites_e": {"H1": 0.11, "H2": 0.1, "H3": 0.08, "H4": 0.08, "H5": 0.08, "H6": 0.05, "H7": 0.05, "H8": 0.05, "C1": -0.23, "C2": 1.71, "C3": -0.05, "C4": -0.04, "C5": -0.04, "C6": -0.04, "C7": -0.05, "C8": -0.05, "O1": -1.37, "O2": -1.32, "O3": -1.29}, "mean_basin_volumes_Å3": {"Ca": 11.7, "H": 6.3, "C": 10.7, "O": 16.5, "S": 16.4}}, "structure": {"cell": {"a": 24.606, "b": 9.43, "c": 6.84}, "sites": [["Ca", "4a", 0, 0.0609, 0.0113], ["H", "8b", 0.0519, 0.3948, 0.1508], ["H", "8b", 0.0518, 0.4733, 0.8431], ["H", "8b", 0.0924, 0.3693, 0.3632], ["H", "8b", 0.1322, 0.0269, 0.4807], ["H", "8b", 0.1431, 0.4119, 0.8071], ["H", "8b", 0.2087, 0.1048, 0.2698], ["H", "8b", 0.2173, 0.4956, 0.5893], ["H", "8b", 0.2515, 0.3387, 0.3249], ["C", "8b", 0.0546, 0.414, 0.3074], ["C", "8b", 0.0848, 0.1688, 0.7734], ["C", "8b", 0.1328, 0.215, 0.6554], ["C", "8b", 0.1517, 0.1282, 0.5047], ["C", "8b", 0.1574, 0.3462, 0.688], ["C", "8b", 0.1944, 0.1724, 0.387], ["C", "8b", 0.1993, 0.3918, 0.5671], ["C", "8b", 0.2181, 0.3046, 0.4173], ["O", "4a", 0, 0.1739, 0.3393], ["O", "8b", 0.0599, 0.0575, 0.7189], ["O", "8b", 0.0703, 0.2383, 0.9211], ["S", "4a", 0, 0.3225, 0.4248]], "relaxed_in": "r²SCAN+rVV10", "starting_structure": "a measured one from the Crystallography Open Database"}, "ground_state": {"method": "r²SCAN+rVV10", "program": "our DFT code", "energy_above_hull_meV_per_atom": 155, "magnetic_order": "none"}, "notes_on_the_results": {"notes": ["The basins leave out 4% of the cell, where the density is under 0.001 electrons per bohr³.", "The remaining notes are on the crystal's structure and ground state.", "Its volume ends 6% smaller than in the measured structure from which it began. The calculation leaves out thermal and zero-point expansion."]}, "run_times": {"this_property": ["Our DFT code, r²SCAN+rVV10 single point with Bader charges (78 atoms, 48 k-points): 44 s on 16 vCPUs (AMD EPYC)."]}}